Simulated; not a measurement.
{"property": "how strain changes a point defect's energies", "host": "fcc Au", "formula": "Au", "defect": "Re on a site of Au", "symbol": "Re_Au", "method": "Plane-wave PAW DFT, in a supercell of 108 sites with 6×6×6 k-points, Methfessel–Paxton smearing of 0.2 eV and the defect's own symmetry, at 0 K and without vibrations, dispersion or spin–orbit coupling. It started on that site and was rattled and relaxed, and no other site was searched. PBEsol relaxed the atoms to 0.005 eV/Å without strain, and to 0.01 at each strain of the series. r²SCAN and RPBE each moved the atoms again, without strain. Each method has its own lattice and elastic constants, and its cutoff's middle is 390 eV in PBEsol, 450 eV in r²SCAN and 390 eV in RPBE. Each relaxed cell was searched for lower electronic states of that symmetry. A strained one starts from the unstrained structure and magnetic order, so another form may come lower under strain. Dipoles come from the stress less the perfect supercell's, averaged over the defect's own symmetry.", "known_error": "On about 4×4×4 k-points the main method (PBEsol, or RPBE in Fe, Co and Ni) missed 63 measured volumes of solutes and vacancies in elemental metals by just over 25% of their mean size on average, with every clear sign right, which narrowly fails a mark that was set beforehand. It was worst in iron and for both vacancies that were checked, whose contractions came out about twice the measured ones. No compound was checked. The series' departures from straight lines depend on the k-mesh, and are unsure.", "definitions": "Strain and stress are positive in tension. The conventional cell's a lies along x and its b in the plane of x and y, and tensors are listed as xx, yy, zz, yz, xz and xy. The elastic dipole is minus the formation energy's slope in the strain, with the atoms' chemical potentials fixed. The relaxation volume is that energy's slope in the pressure, where 1 Å³ is 6.24 meV/GPa. It's the crystal's change of volume at a fixed number of sites. An atom's listed neighbours are only its nearest, and may leave out bonds that are over about a tenth longer. Under biaxial strain the crystal is a film on the named plane with a free face, and under uniaxial stress a bar along the named direction with free sides, both by linear elasticity.", "notes": ["At a biaxial strain of -2% in PBEsol, the defect may have changed its form, as its spin moved."], "host_crystal": {"space_group": "Fm-3m", "a_b_c_Å": {"PBEsol": [4.083, 4.083, 4.083], "r²SCAN": [4.124, 4.124, 4.124], "RPBE": [4.198, 4.198, 4.198]}, "volume_per_atom_Å3": {"PBEsol": 17.01, "r²SCAN": 17.54, "RPBE": 18.5}, "bulk_modulus_GPa": {"PBEsol": 175, "r²SCAN": 154, "RPBE": 121}, "elastic_constants_in_PBEsol_GPa": {"C11": 193, "C12": 166, "C44": 34}}, "structure_in_PBEsol": {"point_group_within_0.04_Å": "m-3m", "in_words": "One Re has 12 Au at 2.84 Å, and lies on a site of Au, which in the perfect crystal has 12 neighbours at a mean 2.89 Å. The largest moments, in μB, are 0.94 on Re.", "nearest_atoms_Å": ["Re 0.00 0.00 0.00", "Au 2.01 2.01 0.00", "Au 2.01 0.00 2.01", "Au 2.01 0.00 -2.01", "Au -2.01 2.01 0.00", "Au -2.01 -2.01 0.00", "Au 0.00 -2.01 -2.01", "Au -2.01 0.00 2.01", "Au 0.00 2.01 2.01", "Au 0.00 -2.01 2.01", "Au 2.01 -2.01 0.00", "Au -2.01 0.00 -2.01", "Au 0.00 2.01 -2.01"]}, "change_in_the_cell's_moment_μB": {"PBEsol": 1.4, "r²SCAN": 2.6, "RPBE": 2.2}, "guest's_moment_μB": {"PBEsol": 0.9, "r²SCAN": 2.1, "RPBE": 1.8}, "Bader_charges_and_volumes_in_PBEsol": "Re +0.68 e and 15.4 Å³", "elastic_dipole_eV": {"PBEsol": [-2.3, -2.3, -2.3, 0.0, 0.0, 0.0], "r²SCAN": [-1.5, -1.5, -1.5, 0.0, 0.0, 0.0], "RPBE": [-2.1, -2.1, -2.1, 0.0, 0.0, 0.0]}, "relaxation_volume_Å3": {"PBEsol": -2.1, "r²SCAN": -1.5, "RPBE": -2.7}, "slopes_of_the_formation_energy": {"meV_per_%_of_biaxial_strain": {"(1 1 1)": {"PBEsol": 14, "r²SCAN": 8, "RPBE": 12}}, "meV_per_%_of_strain_under_uniaxial_stress": {"[1 0 0]": {"PBEsol": 2, "r²SCAN": 1, "RPBE": 2}}}, "agreement_of_the_methods": "Each of the defect's volumes and slopes has 3 methods. Of the 2 that aren't close to zero, they agree on every sign, and their range is a median 44% of the largest size.", "series_in_PBEsol": {"hydrostatic_pressure": {"volume_change_%": [-1.5, 0.0, 1.5], "pressure_GPa": [2.75, 0.0, -2.5], "defect": {"change_in_formation_energy_meV": [-35, 0, 33], "mean_distance_from_Re_to_its_12_nearest_Au_Å": [2.828, 2.84, 2.852]}}, "biaxial_strain_on_(1 1 1)": {"strain_%": [-2.0, -1.0, 0.0, 1.0, 2.0], "stress_GPa": [-4.1, -1.83, 0.0, 1.45, 2.59], "volume_change_per_unit_strain": 0.62, "defect": {"change_in_formation_energy_meV": [-75, -32, 0, 0, 0.0], "mean_distance_from_Re_to_its_12_nearest_Au_Å": [2.83, 2.835, 2.84, 2.845, 2.85]}}, "uniaxial_stress_along_[1 0 0]": {"strain_%": [-1.0, 0.0, 1.0], "stress_GPa": [-0.35, 0.0, 0.42], "volume_change_per_unit_strain": 0.07, "defect": {"change_in_formation_energy_meV": [-4, 0, -2], "mean_distance_from_Re_to_its_12_nearest_Au_Å": [2.84, 2.84, 2.841]}}}, "run_times": ["PBEsol relaxation, in the DFT code (108 atoms): 54 s on 32 vCPUs (AMD EPYC).", "PBEsol relaxation and search for lower states of the perfect supercell, in the DFT code (108 atoms): 96 s on 32 vCPUs (Intel Xeon).", "PBEsol relaxation and search for lower states, in the DFT code (108 atoms): 474 s on 32 vCPUs (AMD EPYC).", "PBEsol relaxations and searches for lower states under strain of the perfect supercell, in the DFT code, 3 runs (108 atoms): 174 to 736 s each on 32 vCPUs (AMD EPYC).", "PBEsol relaxations and searches for lower states under strain, in the DFT code, 3 runs (108 atoms): 1,301 to 3,165 s each on 32 vCPUs (Intel Xeon).", "r²SCAN relaxation and search for lower states of the perfect supercell, in the DFT code (108 atoms): 199 s on 32 vCPUs (AMD EPYC).", "r²SCAN relaxation and search for lower states, in the DFT code (108 atoms): 430 s on 32 vCPUs (Intel Xeon).", "RPBE relaxation and search for lower states of the perfect supercell, in the DFT code (108 atoms): 80 s on 32 vCPUs (AMD EPYC).", "RPBE relaxation and search for lower states, in the DFT code (108 atoms): 261 s on 32 vCPUs (Intel Xeon)."]}